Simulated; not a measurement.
{"material": "amorphous SiO₂/largely crystalline HfO₂ with an oxide layer of 75% Pm and 25% Sn", "family": "dipole layers between amorphous silica and largely crystalline hafnia", "design": {"dopant": "Sn", "codopant": "Pm", "share": 75}, "added_cations_1e14_per_cm2": {"Pm": 5.44, "Sn": 1.81}, "method": "Learned potentials made this structure. NEP89 quenched the two films, and PET-MAD relaxed them, and then, with every mass set to 25 u, melted the middle of the stack at 5000 K, held it at 3200 K for 4.5 ps, cooled it to 1400 K in 9 ps and then to 100 K, and relaxed it. r²SCAN in our DFT code at 500 eV (PAW, Γ point, dipole correction) then relaxed it for up to 12 steps, towards 0.12 eV/Å. Atoms tagged 0 stayed where the potentials put them, and those tagged 2 moved as one body. The undoped stacks' and crystalline oxides' values were calculated beforehand in our DFT code, with the same PAW files. A threshold shift is the vacuum step of a blank, which is the same stack with a layer of HfO₂, less this stack's. The learned potential is poor for open 4f shells, so it melted La in place of Pm, and only the DFT relaxation tells the two apart. There Pm is trivalent, with its 4f electrons held in the core, so their levels are left out of the gap.", "check_against_measurements": "This method missed its check: for six elements, differences between mean shifts were 0.32 V off, where 0.25 was allowed and predicting no change gives 0.44. That supports a large change's direction, and not its size. The other quantities are unchecked. No measured shift was compared for Pm. No measured shift was compared for Sn.", "limits": "There is no silicon channel, gate metal or fixed charge, and the layer was put at the interface by hand. The potentials have no explicit long-range electrostatics. PET-MAD's energies favour large dipoles more than r²SCAN's do, so it probably exaggerates differences between layers. The slab's free faces can set its gap. The melt's height is fixed by an assumed volume for each oxide, which the added thickness mostly repeats.", "note": "This is one small glass. Its step scatters from glass to glass by 0.6 to 1.2 V, depending on the layer, so only the mean of many is a prediction. A state's shares are as our DFT code divides it among the atoms, and another division would give other shares.", "caution": "Some of these results are doubtful; see the notes after them.", "zero_of_the_shifts": "The blank only adds HfO₂ to HfO₂, which should shift nothing, yet its vacuum step lies 0.26 ± 0.05 V from that of the stack with no layer, for an unknown cause. So the zero of these shifts is unsure by about that much, and those from the blank were mostly more negative than the measured ones.", "threshold_shift_of_all_cells_V": {"mean": -0.425, "standard_error": 0.08, "cells": 123, "mean_from_the_stack_with_no_layer": -0.168}, "r2SCAN": {"vacuum_step_hafnia_less_silica_eV": -1.826, "slab_gap_eV": 2.097, "highest_filled_state_shares": {"O": 0.93, "Si": 0.03, "Hf": 0.0, "Pm": 0.03, "Sn": 0.0}, "lowest_empty_state_shares": {"O": 0.54, "Si": 0.01, "Hf": 0.04, "Pm": 0.03, "Sn": 0.39}, "threshold_shift_V": 0.307, "largest_force_left_eV_per_angstrom": 0.87, "dopants": {"Pm": {"effective_coordination_number": 5.64, "oxygen_bond_angstrom": 2.382, "share_of_its_oxygens_on_Si": 0.46, "share_of_its_oxygens_on_Hf": 0.46}, "Sn": {"effective_coordination_number": 4.74, "oxygen_bond_angstrom": 2.036, "share_of_its_oxygens_on_Si": 0.44, "share_of_its_oxygens_on_Hf": 0.22}}, "Si_O_Si_bridges": 42, "oxygens_on_one_Si": 12, "O_O_bonds": 0}, "structure_from_the_learned_potentials": {"cell_angstrom": [10.5, 10.5, 29.0], "elements": "O Si O Si O O O Si O O Si Si O O Si Si O Si O Si O O O O O O Si O O Si Si O Si O O O O O O O O O Si O Si Si Si Si O O O O O O O O Si Si O O O O Si Si O O Si O O O O Si O O Hf O Hf O O O O O O O Hf Hf O Hf O O O O O O O O O O O Hf O Hf O O O Hf Hf O Hf O Hf O O O O Hf O O O O O Hf Hf Hf O Hf O Hf O O O O O Hf Hf O Hf Hf Hf O Hf O Hf O Pm O O Sn O O Pm O Pm Sn O O O O O O O Pm Pm O Pm", "tags": "100110101110011100010110001110011100100000011001011110001000101100111110121121111111111222122111222222212111222122212121222111112221211222211122111111111111111111111", "positions_angstrom": [[5.781, 1.019, 12.04], [8.084, 5.656, 6.445], [2.458, 1.23, 7.641], [1.009, 1.636, 11.772], [4.034, 6.23, 9.762], [4.621, 7.228, 5.35], [2.383, 3.32, 9.645], [8.967, 0.831, 7.029], [1.242, 7.335, 10.748], [6.327, 8.282, 10.575], [2.741, 3.709, 11.208], [7.81, 8.662, 6.646], [7.625, 8.585, 8.279], [8.516, 6.916, 10.434], [4.72, 5.693, 11.121], [6.753, 9.345, 9.439], [8.011, 5.58, 8.073], [2.859, 3.557, 5.612], [8.404, 7.239, 6.118], [9.801, 7.93, 14.485], [5.014, 1.647, 7.087], [1.869, 8.928, 12.476], [10.41, 2.8, 11.74], [6.356, 9.006, 6.014], [0.539, 3.223, 7.809], [4.599, 8.04, 7.813], [6.796, 1.429, 10.853], [9.205, 4.447, 10.149], [6.326, 5.647, 10.921], [5.016, 5.669, 5.764], [3.93, 6.607, 8.239], [7.489, 0.058, 10.265], [1.207, 7.386, 9.096], [1.966, 4.891, 11.962], [9.648, 1.973, 6.08], [4.716, 5.544, 7.342], [1.031, 0.9, 10.284], [10.43, 6.488, 8.797], [6.643, 5.344, 5.68], [5.637, 10.237, 8.603], [2.336, 6.854, 7.997], [2.965, 3.714, 7.223], [6.07, 1.26, 8.234], [7.925, 2.421, 11.317], [7.144, 7.011, 11.286], [10.417, 3.417, 6.29], [4.815, 8.59, 6.284], [0.499, 8.476, 11.707], [9.85, 0.458, 8.323], [10.053, 9.478, 10.838], [7.2, 7.11, 12.873], [10.062, 7.822, 12.853], [4.316, 4.128, 11.307], [3.967, 4.629, 5.017], [7.546, 1.38, 7.587], [0.984, 8.976, 8.889], [5.397, 1.333, 13.595], [3.644, 0.997, 6.499], [3.87, 9.921, 6.069], [9.304, 4.615, 6.06], [2.476, 2.291, 11.935], [1.226, 3.705, 5.308], [9.038, 5.832, 9.344], [9.028, 3.595, 11.533], [8.76, 9.914, 6.241], [3.258, 1.998, 5.252], [0.19, 10.242, 9.521], [0.754, 0.747, 13.091], [5.989, 2.109, 9.598], [0.522, 8.88, 15.056], [8.489, 10.332, 19.648], [2.073, 2.758, 8.175], [10.274, 7.228, 17.818], [3.341, 8.933, 22.161], [6.799, 0.934, 19.747], [0.45, 4.923, 18.703], [1.589, 7.819, 22.447], [4.751, 4.339, 16.847], [1.626, 2.351, 20.28], [3.467, 2.184, 18.263], [3.104, 4.697, 18.894], [8.56, 2.329, 20.289], [5.06, 7.646, 20.317], [5.069, 2.329, 20.328], [3.332, 0.794, 19.823], [1.692, 3.336, 18.481], [10.334, 10.301, 17.766], [10.34, 10.406, 23.55], [8.588, 4.004, 23.976], [5.087, 4.003, 23.983], [4.994, 6.062, 14.677], [8.591, 1.198, 23.925], [1.591, 9.258, 23.974], [3.543, 7.363, 18.197], [9.001, 4.368, 16.728], [6.913, 7.686, 18.498], [10.338, 8.934, 22.16], [8.588, 9.256, 23.976], [5.088, 6.446, 23.926], [3.34, 5.153, 23.552], [10.336, 1.156, 21.965], [3.341, 10.403, 23.552], [1.586, 6.448, 23.919], [6.379, 10.338, 17.846], [1.585, 1.199, 23.922], [10.27, 0.788, 19.684], [8.481, 3.655, 18.573], [6.792, 2.41, 18.316], [6.839, 10.404, 23.552], [3.342, 3.684, 22.161], [8.587, 2.568, 22.45], [8.648, 7.604, 20.378], [6.835, 3.685, 22.162], [3.341, 1.157, 21.97], [5.09, 9.255, 23.979], [3.449, 6.354, 19.924], [6.834, 6.407, 21.97], [8.712, 5.12, 19.963], [6.836, 8.935, 22.16], [1.575, 10.304, 19.78], [10.339, 6.406, 21.966], [8.588, 7.819, 22.45], [6.838, 5.153, 23.554], [0.212, 5.449, 16.603], [5.336, 7.932, 16.527], [10.241, 6.526, 19.788], [5.097, 10.264, 20.071], [4.144, 6.18, 16.438], [1.592, 4.006, 23.976], [3.34, 6.407, 21.968], [5.092, 1.198, 23.928], [5.169, 5.167, 20.189], [8.59, 6.445, 23.92], [5.128, 3.746, 18.751], [6.956, 6.28, 19.87], [10.34, 3.682, 22.161], [5.089, 7.817, 22.451], [1.591, 2.568, 22.448], [10.34, 5.154, 23.549], [4.289, 6.735, 12.259], [5.17, 8.772, 18.488], [3.804, 1.072, 13.951], [5.088, 2.567, 22.452], [6.838, 1.159, 21.968], [6.991, 4.76, 14.33], [1.224, 3.583, 16.496], [10.274, 2.306, 18.299], [2.133, 10.199, 14.083], [10.073, 6.382, 14.958], [2.184, 6.21, 15.969], [8.384, 9.096, 17.4], [3.387, 8.858, 14.835], [1.655, 8.939, 17.274], [0.062, 1.714, 16.067], [5.854, 2.797, 14.112], [8.38, 8.422, 15.08], [6.06, 0.235, 14.621], [8.558, 4.41, 12.819], [6.831, 4.887, 18.388], [1.596, 7.263, 20.294], [3.604, 10.083, 17.989], [4.428, 1.034, 16.35], [2.362, 6.584, 13.395], [1.94, 0.65, 15.93], [5.786, 8.382, 14.272]]}, "structure_after_r2SCAN": {"cell_angstrom": [10.5, 10.5, 29.0], "elements": "O Si O Si O O O Si O O Si Si O O Si Si O Si O Si O O O O O O Si O O Si Si O Si O O O O O O O O O Si O Si Si Si Si O O O O O O O O Si Si O O O O Si Si O O Si O O O O Si O O Hf O Hf O O O O O O O Hf Hf O Hf O O O O O O O O O O O Hf O Hf O O O Hf Hf O Hf O Hf O O O O Hf O O O O O Hf Hf Hf O Hf O Hf O O O O O Hf Hf O Hf Hf Hf O Hf O Hf O Pm O O Sn O O Pm O Pm Sn O O O O O O O Pm Pm O Pm", "tags": "100110101110011100010110001110011100100000011001011110001000101100111110121121111111111222122111222222212111222122212121222111112221211222211122111111111111111111111", "positions_angstrom": [[5.773, 0.971, 11.947], [8.084, 5.656, 6.445], [2.458, 1.23, 7.641], [0.893, 1.612, 12.02], [4.024, 6.183, 9.776], [4.621, 7.228, 5.35], [2.369, 3.145, 9.691], [8.967, 0.831, 7.029], [1.34, 7.261, 10.688], [6.184, 8.215, 10.412], [2.719, 3.562, 11.229], [7.81, 8.662, 6.646], [7.625, 8.585, 8.279], [8.489, 6.886, 10.317], [4.688, 5.615, 11.145], [6.727, 9.333, 9.399], [8.011, 5.58, 8.073], [2.859, 3.557, 5.612], [8.404, 7.239, 6.118], [9.936, 7.485, 14.309], [5.014, 1.647, 7.087], [1.737, 9.118, 12.203], [10.333, 2.803, 12.099], [6.356, 9.006, 6.014], [0.539, 3.223, 7.809], [4.599, 8.04, 7.813], [6.833, 1.388, 10.808], [9.261, 4.415, 10.217], [6.293, 5.644, 10.969], [5.016, 5.669, 5.764], [3.93, 6.607, 8.239], [7.51, 0.006, 10.247], [1.214, 7.379, 9.046], [1.885, 4.737, 11.909], [9.648, 1.973, 6.08], [4.716, 5.544, 7.342], [0.736, 0.817, 10.578], [10.43, 6.488, 8.797], [6.643, 5.344, 5.68], [5.637, 10.237, 8.603], [2.336, 6.854, 7.997], [2.965, 3.714, 7.223], [6.07, 1.26, 8.234], [7.972, 2.343, 11.319], [7.121, 7.042, 11.121], [10.417, 3.417, 6.29], [4.815, 8.59, 6.284], [0.445, 8.356, 11.54], [9.85, 0.458, 8.323], [9.891, 9.264, 10.732], [7.406, 7.439, 12.605], [10.234, 7.465, 12.689], [4.277, 4.042, 11.325], [3.967, 4.629, 5.017], [7.546, 1.38, 7.587], [0.984, 8.976, 8.889], [5.504, 0.884, 13.528], [3.644, 0.997, 6.499], [3.87, 9.921, 6.069], [9.304, 4.615, 6.06], [2.412, 2.17, 12.036], [1.226, 3.705, 5.308], [9.062, 5.773, 9.321], [8.977, 3.587, 11.604], [8.76, 9.914, 6.241], [3.258, 1.998, 5.252], [0.092, 10.196, 9.552], [0.796, 0.846, 13.567], [6.026, 2.118, 9.594], [0.787, 8.308, 14.805], [8.842, 9.8, 19.202], [2.073, 2.758, 8.175], [10.553, 6.766, 17.468], [3.611, 8.291, 21.813], [7.021, 0.298, 19.417], [0.928, 4.461, 18.217], [1.859, 7.177, 22.099], [4.558, 3.996, 16.828], [1.882, 1.664, 19.91], [3.76, 1.53, 17.884], [3.305, 3.817, 19.167], [8.797, 1.766, 19.935], [5.312, 6.99, 19.977], [5.319, 1.663, 19.972], [3.569, 0.158, 19.453], [2.022, 2.731, 18.135], [10.076, 10.166, 16.505], [10.61, 9.764, 23.202], [8.858, 3.361, 23.628], [5.357, 3.361, 23.635], [5.654, 5.518, 14.643], [8.861, 0.556, 23.576], [1.861, 8.615, 23.625], [3.67, 6.686, 17.864], [9.276, 3.635, 16.26], [7.11, 6.991, 18.07], [10.608, 8.291, 21.812], [8.858, 8.613, 23.627], [5.358, 5.804, 23.578], [3.61, 4.511, 23.204], [10.606, 0.514, 21.617], [3.611, 9.76, 23.204], [1.856, 5.805, 23.57], [6.613, 9.702, 17.59], [1.855, 0.557, 23.574], [10.49, 0.371, 19.493], [8.692, 2.978, 18.165], [7.003, 1.765, 17.959], [7.109, 9.762, 23.204], [3.612, 3.041, 21.813], [8.857, 1.926, 22.102], [8.917, 6.976, 19.99], [7.105, 3.042, 21.814], [3.611, 0.514, 21.622], [5.36, 8.612, 23.631], [3.703, 5.688, 19.612], [7.104, 5.765, 21.622], [9.055, 4.506, 19.419], [7.106, 8.293, 21.812], [1.599, 9.736, 19.024], [10.609, 5.764, 21.617], [8.858, 7.177, 22.101], [7.108, 4.51, 23.206], [0.486, 4.916, 16.21], [5.341, 7.615, 16.228], [10.551, 5.954, 19.418], [5.332, 9.641, 19.772], [4.305, 5.757, 16.061], [1.862, 3.363, 23.627], [3.61, 5.764, 21.62], [5.362, 0.555, 23.58], [5.526, 4.554, 19.817], [8.86, 5.802, 23.571], [5.364, 3.119, 18.454], [7.26, 5.634, 19.468], [10.61, 3.039, 21.812], [5.359, 7.174, 22.103], [1.861, 1.926, 22.1], [10.61, 4.511, 23.201], [4.224, 6.577, 12.377], [5.389, 8.112, 18.216], [3.895, 0.642, 13.865], [5.358, 1.924, 22.104], [7.108, 0.516, 21.62], [7.247, 3.989, 14.712], [1.447, 2.929, 16.053], [10.579, 1.79, 17.984], [2.298, 9.861, 13.931], [10.276, 5.913, 14.671], [2.339, 5.655, 15.528], [8.585, 8.51, 17.154], [3.421, 8.37, 14.605], [1.859, 8.396, 16.972], [0.531, 1.174, 15.787], [6.003, 2.151, 14.416], [8.566, 7.909, 14.995], [6.126, -0.424, 14.302], [8.377, 4.378, 12.858], [7.084, 4.232, 17.902], [1.876, 6.682, 19.965], [3.803, 9.398, 17.779], [4.754, 0.168, 16.137], [2.104, 6.493, 13.188], [2.215, 0.07, 15.865], [5.754, 7.807, 13.944]]}, "notes_on_the_results": {"known_limit": "Where our DFT code holds a lanthanide's 4f shell in the core, it uses pslibrary's PAW files with an added f projector. That projector was set by agreement with VASP, so a repeat in VASP isn't wholly independent. "}, "run_times": ["melt and quench of 2 cells with the learned potential PET-MAD, 64 runs (165 atoms): 2,199 to 6,314 s each on 4 vCPUs (AMD EPYC, Intel Xeon).", "r²SCAN relaxation in our DFT code, 126 runs (165 atoms): 157 to 1,215 s each on 16 vCPUs (AMD EPYC, Intel Xeon).", "HSE06 single point in our DFT code, 4 runs (165 atoms): 413 to 1,012 s each on 16 vCPUs (AMD EPYC, Intel Xeon)."]}